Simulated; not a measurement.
{"formula": "CsKCuBr4", "space_group": "P2_1/m", "property": "effective masses", "method": {"name": "r²SCAN+rVV10 without spin–orbit coupling or phonons, as the bare bands' conductivity masses, averaged over each edge's carriers at 300 K", "program": "The DFT code and BoltzTraP2 26.3.1", "known_error": "We have no test on magnets, whose masses depend strongly on the functional."}, "notes": ["A carrier's mass is the harmonic mean over directions.", "The distance to the next band is the least at one k-point, among the states within 0.1 eV of the edge.", "The moments are held in their order, which a real crystal may have lost at 300 K. Another order, even of nearly the same energy, can halve or double a heavy mass.", "Values are capped at 50 mₑ. A heavier mass is only rough, and the interpolation's noise can make it far too light.", "The remaining notes are on the crystal's structure and ground state.", "Without a U, the gap in r²SCAN+rVV10 of a compound with moments on an open d shell can be several times too narrow.", "r²SCAN+rVV10 can choose the wrong magnetic order, or give one to a crystal that really has none."], "caution": "Some of these results are doubtful; see the notes after them.", "structure": {"cell": {"a": 6.323, "b": 7.668, "c": 9.715, "beta": 100.76}, "sites": [["Cs", "2e", 0.2335, 0.25, 0.4132], ["K", "2e", 0.6628, 0.25, 0.9557], ["Cu", "2e", 0.1219, 0.25, 0.7929], ["Br", "2e", 0.1853, 0.25, 0.0418], ["Br", "2e", 0.7906, 0.25, 0.6331], ["Br", "4f", 0.282, 0.5181, 0.7461]], "relaxed_in": "r²SCAN+rVV10", "starting_structure": "a calculated one from the Alexandria database"}, "values": {"electron_mass_mₑ": 2.8, "electron_masses_by_direction_mₑ": {"along b": 1.6, "at 19° from the normal to the ab plane": 4.2, "at 19° from a": 5.3}, "electron_density_of_states_mass_mₑ": 2.1, "effective_density_of_conduction_states_at_300_K_per_cm3": 7.9e+19, "distance_to_the_next_conduction_band_of_its_spin_eV": 0.01, "hole_mass_mₑ": 1.3, "hole_masses_by_direction_mₑ": {"along b": 0.44, "along [101]": 12, "at 24° from a": "over 50"}, "hole_density_of_states_mass_mₑ": 3.0, "effective_density_of_valence_states_at_300_K_per_cm3": 1.3e+20, "distance_to_the_next_valence_band_of_its_spin_eV": 0.01}, "ground_state": {"method": "r²SCAN+rVV10", "program": "dft", "energy_above_hull_meV_per_atom": 30, "magnetic_order": "antiferromagnetic", "kind_of_order_is_decided_in_this_method": false}, "notes_on_the_results": {"notes": ["Holes: 0.44 mₑ along b, 11.9 along [101] and 100 at 24° from a, with a harmonic mean of 1.26. Their density-of-states mass, with all bands and valleys, is 3.04 mₑ. At the edge's own wavevector, the next band of its spin lies 0.11 eV lower. Among the states within 0.1 eV of the edge, that vertical distance falls to about 0.01 eV.", "The gap of these bands, 0.18 eV, is well under HSE06's, 1.55, but HSE06 can overstate the gaps of such compounds, so either may be the nearer.", "The magnetic cell is twice as large as the crystal's primitive cell. That folds the bands, so the next band can be the same one, brought from another wavevector.", "The remaining notes are on the crystal's structure and ground state.", "The magnetic order is undecided, since the lowest states are too close to rank with confidence.", "The gap depends on the order: in r²SCAN+rVV10 and on the same k-points, another state, with a net moment of 1.0 μB per formula unit, has a gap that is 0.10 eV narrower."]}, "run_times": {"this_property": ["r²SCAN+rVV10 single point with band energies, 7 runs (28 atoms, 48 k-points, spin-polarised): from 79 s (bands at 26 k-points) to 6.1 min (bands at 253 k-points) on 16 vCPUs (Intel Xeon), summing to 25 min.", "BoltzTraP2, band interpolation and Boltzmann transport (28 atoms, 14 bands, 373 irreducible k-points): 5 s on 4 vCPUs (AMD EPYC).", "Together these used 6.7 vCPU-hours."]}}